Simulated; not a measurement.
{"formula": "C7H2NBr3", "space_group": "P2_1/m", "property": "spin–orbit splittings at the band edges", "method": {"name": "r²SCAN with spin–orbit coupling", "program": "dft", "known_error": "In our tests on 11 semiconductors with no atom heavier than tellurium, r²SCAN's split-off energies were typically 5% under the measured ones (in Carrier and Wei, arXiv:cond-mat/0403409), while its gaps are usually too narrow, and its spin splittings have had only one test against measurement (Sakano et al., arXiv:1205.3005)."}, "notes": ["The bands, and so the gap, were made self-consistent with spin–orbit coupling, with no atom moved.", "The crystal has an inversion, which with time reversal keeps every level twofold, so no band's spins are split.", "Coordinates of k are in the reciprocal axes of the conventional cell.", "The remaining notes are on the crystal's structure and ground state.", "In a crystal of molecules, the gap in r²SCAN+rVV10 was typically 35 to 45% narrower than by G₀W₀ in our tests."], "structure": {"cell": {"a": 4.834, "b": 10.15, "c": 8.522, "beta": 94.28}, "sites": [["C", "2e", 0.1165, 0.25, 0.3063], ["C", "2e", 0.3416, 0.25, 0.4227], ["C", "2e", 0.6771, 0.25, 0.0778], ["C", "4f", 0.0047, 0.1311, 0.2456], ["C", "4f", 0.2156, 0.6301, 0.8679], ["H", "4f", 0.2978, 0.5375, 0.9137], ["N", "2e", 0.5262, 0.25, 0.5172], ["Br", "2e", 0.3813, 0.25, 0.9202], ["Br", "4f", 0.1675, 0.5294, 0.3137]], "relaxed_in": "r²SCAN+rVV10", "starting_structure": "a measured one from the Crystallography Open Database"}, "values": {"r²SCAN_gap_without_the_coupling_eV": 3.23, "r²SCAN_gap_with_the_coupling_eV": 3.22, "valence_top_at": "zone-boundary point k = (0.5, 0, −0.5)", "conduction_bottom_at": "zone-boundary point k = (0.5, 0, 0)", "valence_spin_splitting_meV": 0, "valence_spin_splitting_coefficient_α_eV_Å": 0, "conduction_spin_splitting_meV": 0, "conduction_spin_splitting_coefficient_α_eV_Å": 0}, "ground_state": {"method": "r²SCAN+rVV10", "program": "dft", "energy_above_hull_meV_per_atom": 328, "magnetic_order": "none"}, "notes_on_the_results": {"notes": ["Without the coupling, neither edge is a threefold level that lies clear of the other bands, so no split-off energy is given."]}, "run_times": {"this_property": ["r²SCAN single point (26 atoms, 36 k-points): 14 s on 4 vCPUs (Intel Xeon).", "r²SCAN single point (26 atoms, 96 k-points): 7 s on 16 vCPUs (Intel Xeon).", "r²SCAN single point with band energies, 3 runs (26 atoms, 36 k-points): from 7 s (bands at 10 k-points) to 16 s (bands at 68 k-points) on 16 vCPUs (Intel Xeon), summing to 31 s.", "r²SCAN+SOC single point with band energies (26 atoms, 36 k-points, with a search for the band edges over many further k-points): 30 s on 16 vCPUs (Intel Xeon).", "Together these used 19 vCPU-minutes."]}}